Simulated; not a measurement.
{"formula": "Sc2Pd9Au", "space_group": "P4/mmm", "property": "Bader charges", "method": {"name": "r²SCAN, with Bader's analysis of the density", "program": "our DFT code", "known_error": "In our tests on over 100 crystals, our DFT code's and VASP's mean charges of an element differed by 0.01 e in the median, and by about 0.3 e at most, in perchlorates, where our DFT code's match a calculation with all the electrons."}, "notes": ["Sites are numbered by element in the order of the structure's list, and are given only where an element's atoms differ by 0.05 e or more.", "A Bader charge is not an oxidation state: in a salt it's usually smaller, and in an alloy it also counts how the atoms share the space.", "Our own script averages the atoms' charges, and gives any maximum of the density on a bond between two like atoms of a non-metal or metalloid to those atoms.", "Electrons between the atoms, as in an electride, count as an atom's unless the density has a maximum there.", "The values leave out spin–orbit coupling."], "structure": {"cell": {"a": 3.956, "c": 12.002}, "sites": [["Sc", "2g", 0, 0, 0.3316], ["Pd", "1c", 0.5, 0.5, 0], ["Pd", "2e", 0, 0.5, 0.5], ["Pd", "2h", 0.5, 0.5, 0.3354], ["Pd", "4i", 0, 0.5, 0.1693], ["Au", "1a", 0, 0, 0]], "relaxed_in": "r²SCAN", "starting_structure": "a calculated one from the Alexandria database"}, "values": {"mean_charges_e": {"Sc": 1.67, "Pd": -0.35, "Au": -0.19}, "charges_of_unlike_sites_e": {"Pd1": 0.0, "Pd2": -0.52, "Pd3": -0.51, "Pd4": -0.27}, "mean_basin_volumes_Å3": {"Sc": 9.8, "Pd": 16.7, "Au": 17.6}}, "ground_state": {"method": "r²SCAN", "program": "our DFT code", "energy_above_hull_meV_per_atom": 18, "magnetic_order": "none"}, "run_times": {"this_property": ["Our DFT code, r²SCAN single point with Bader charges (12 atoms, 486 k-points): 33 s on 4 vCPUs (AMD EPYC)."]}}